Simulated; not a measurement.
{"formula": "Hf4GaC2Se", "space_group": "P-6m2", "property": "optical response and colour of a metal", "method": {"name": "r²SCAN", "program": "dft", "known_error": "In our tests on 21 metals, its reflectance near 633 nm missed the measured one by 4 percentage points in the median, but by 19 to 28 in copper, TiN and AuAl₂, and in an earlier test by 38 in VN."}, "notes": ["The spectrum is that of independent particles, without local fields or spin–orbit coupling. The free electrons' damping isn't calculated, but taken as 0.1 eV. The transitions between bands are smeared by 0.1 eV, and their lifetimes, which would smooth peaks and dips, are left out.", "A reflectance is a flat surface's at normal incidence, and the colour is that of its mirror reflection in daylight. They and ε are means over polarisations. The film is free-standing and has that mean ε, and the sunlight is AM1.5G. The sphere is far smaller than the wavelength, and a value for a range is a mean over photon energy.", "The lowest plasmon is taken as the first energy at which ε₁ rises through zero with an ε₂ under 2, or under 5 if that zero is sharp. The strongest peak of energy loss can lie far higher. Over 8 eV ε₁ often grazes zero, so the plasmon can be many eV wide, and another zero could have counted. Its energy hasn't been tested against measurement."], "values": {"unscreened_plasma_energy_of_free_electrons_eV": 3.43, "least_unscreened_plasma_energy_over_polarisations_eV": 2.33, "polarisation_of_plasmon_and_onset": "across c", "lowest_plasmon_eV": 20.07, "interband_onset_eV": null, "reflectance_percent": {"450 nm": 42, "550 nm": 47, "633 nm": 50, "650 nm": 51}, "permittivity_at_633_nm": {"ε1": 1.8, "ε2": 18}, "interband_ε2": {"0.5 eV": 42, "0.75 eV": 34, "1 eV": 28, "1.25 eV": 23, "1.5 eV": 21, "2 eV": 17, "3 eV": 9.4, "5 eV": 9.2}, "colour_CIELAB": {"L*": 74, "a*": 1, "b*": 6, "C*": 6}, "sunlight_absorbed_by_an_opaque_piece_percent": 49, "daylight_through_a_10_nm_film_percent": 30, "width_of_hyperbolic_range_eV": 0.0, "absorption_of_a_small_sphere_in_water_um2_per_um3": {"400 to 700 nm": 18, "700 to 1350 nm": 5.5}, "mean_interband_ε2_from_800_to_2500_nm": 28}, "structure": {"cell": {"a": 3.356, "c": 13.161}, "sites": [["Hf", "2g", 0, 0, 0.3522], ["Hf", "2h", "1/3", "2/3", 0.1679], ["Ga", "1a", 0, 0, 0], ["C", "2i", "2/3", "1/3", 0.2608], ["Se", "1d", "1/3", "2/3", 0.5]], "relaxed_in": "r²SCAN", "starting_structure": "a calculated one from the Open Quantum Materials Database"}, "ground_state": {"method": "r²SCAN", "program": "dft", "energy_above_hull_meV_per_atom": 21, "magnetic_order": "none"}, "notes_on_the_results": {"notes": ["The free electrons' plasma energy is 3.43 eV (3.9 across c and 2.3 along c). The plasmon is given for light polarised across c, where the crystal conducts best. That polarisation's ε₁ first rises through zero at 0.88 eV, but with an ε₂ of 33 that is too damped to count as a plasmon. The lowest zero that is sharp, or has little loss, is the plasmon at 20.07 eV.", "Up to 8 eV, the mean ε₂ of the transitions between bands has a local peak of 44 at 0.5 eV. For light polarised across c, the ε₂ of the transitions between bands is already over 1 at 0.3 eV, the lowest energy that is looked at, so no onset is given. A clear window, in which it stays under 1 just above the plasmon, is looked for only where the plasmon lies under 5 eV.", "The absorption of a small sphere of it in water has no strong, clear peak between 0.5 and 5 eV, but rises to 40 μm² per μm³ by 5 eV. The sphere's plasmon needs ε₁ near −3.5 and a small ε₂.", "From 0.3 eV, the lowest energy that is looked at, to 0.87 eV, ε₁ is negative for one polarisation and positive for another, and that is the widest of several such stretches. But to count as hyperbolic it has to be larger in size than ε₂ in both, and no such range is 0.05 eV wide. Within that stretch it comes nearest at 0.40 eV, where ε is −40 + 69i across c and 14 + 47i along c."]}, "run_times": {"this_property": ["r²SCAN single point with independent-particle optics (8 atoms, 676 k-points, 130 bands, k·p interpolation between the k-points): 1.8 min on 4 vCPUs (AMD EPYC)."]}}